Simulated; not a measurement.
{"formula": "Tl2SnS3", "space_group": "C2/m", "property": "the gap, split-off energies, and Rashba and valley splittings of an insulator", "method": {"name": "a study of the band edges with spin–orbit coupling, starting from the crystal as relaxed in r²SCAN+rVV10", "program": "dft", "settings": {"functional": "r2SCAN"}, "run_in": "r²SCAN with spin–orbit coupling", "as_run": ["The DFT code calculated the crystal again in r²SCAN with spin–orbit coupling, self-consistently and with no atom moved."], "in_general": "The DFT code finds the band edges self-consistently with spin–orbit coupling, on the ground state's structure. A Rashba or other linear coefficient is half the slope at which the spins' branches part, from where time reversal joins them. In r²SCAN, split-off energies lie typically 5% under the measurements in Carrier and Wei (arXiv:cond-mat/0403409). One giant Rashba splitting matches Sakano's photoemission (arXiv:1205.3005). The gaps are too narrow. The DFT code gives the levels and spins. Our own scripts take their differences and slopes, and take the crystal field out of a split-off energy by Hopfield's model."}, "notes": ["The DFT code calculated the crystal again in r²SCAN with spin–orbit coupling, self-consistently and with no atom moved.", "The crystal has an inversion, which with time reversal keeps every level twofold, so no band's spins are split."], "values": {"band_gap_with_spin–orbit_coupling_in_r²SCAN_in_eV": 0.87, "split-off_energy_of_the_valence_edge_in_r²SCAN_in_eV": null, "spin_splitting_at_the_valence_edge_in_r²SCAN_in_meV": 0, "linear_coefficient_of_the_valence_edge's_spin_splitting_in_r²SCAN_in_eV_Å": 0, "share_of_Rashba's_pattern_in_the_valence_edge's_spins_in_r²SCAN_in_%": 0, "share_of_the_valence_edge's_spins_on_one_axis_in_r²SCAN_in_%": null, "overall_share_of_the_valence_edge's_spins_on_one_axis_in_r²SCAN_in_%": null, "split-off_energy_of_the_conduction_edge_in_r²SCAN_in_eV": null, "spin_splitting_at_the_conduction_edge_in_r²SCAN_in_meV": 0, "linear_coefficient_of_the_conduction_edge's_spin_splitting_in_r²SCAN_in_eV_Å": 0, "share_of_Rashba's_pattern_in_the_conduction_edge's_spins_in_r²SCAN_in_%": 0, "share_of_the_conduction_edge's_spins_on_one_axis_in_r²SCAN_in_%": null, "overall_share_of_the_conduction_edge's_spins_on_one_axis_in_r²SCAN_in_%": null, "valley_splitting_of_the_valence_edge_in_r²SCAN_in_meV": 0}, "structure": {"cell": {"a": 22.97, "b": 3.851, "c": 7.376, "beta": 93.69}, "sites": [["Tl", "4i", 0.0076, 0, 0.2535], ["Tl", "4i", 0.1614, 0, 0.7854], ["Sn", "4i", 0.3496, 0, 0.7224], ["S", "4i", 0.2172, 0, 0.2815], ["S", "4i", 0.4099, 0, 0.4742], ["S", "4i", 0.4139, 0, 0.9874]], "relaxed_in": "r²SCAN+rVV10", "starting_structure": "a measured one from the Crystallography Open Database"}, "notes_on_the_results": {"notes": ["Band gap with the coupling: 0.87 eV, indirect, from Γ to a point near k = (0.04, 0.46, 0), against 1.11 eV without it. Here k is in the reciprocal axes of the conventional cell.", "Without the coupling, neither edge is a threefold level that lies clear of the other bands, so no split-off energy is given."]}, "run_times": {"this_calculation": ["r²SCAN single point, 2 runs (12 atoms): 5 s (36 k-points) and 11 s (120 k-points) on 4 vCPUs (AMD EPYC).", "r²SCAN single point with band energies (12 atoms, 36 k-points, bands at 75 k-points): 10 s on 16 vCPUs (AMD EPYC).", "r²SCAN single point with band energies, 2 runs (12 atoms, 36 k-points): 7 s (bands at 15 k-points) and 9 s (bands at 20 k-points) on 4 vCPUs (AMD EPYC).", "r²SCAN+SOC single point with band energies (12 atoms, 36 k-points, with a search for the band edges over many further k-points): 23 s on 16 vCPUs (AMD EPYC).", "Together these used 11 vCPU-minutes."]}}